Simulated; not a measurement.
{"formula": "Ca3Ga2Si3O12", "space_group": "Ia-3d", "property": "relaxed structure and formation energy", "method": {"name": "r²SCAN", "program": "dft", "known_error": "On oxides and halides in our tests, it missed measured formation enthalpies by 0.07 eV per atom and volumes by 1% on average. Its competing phases and elements may have used any of our builds. Put on one zero, their energies agreed within 0.13 meV per atom in nine of ten, but about one magnetic run in fifty ended in another state."}, "notes": ["A learned potential took the relaxation's first steps, and DFT finished it. No distortion of lower symmetry was looked for, except any that an order of spins or orbitals brings, so the crystal may be unstable against one.", "The hull is built from a list of measured and predicted phases of these elements, in the same method. Most of those were relaxed by a learned potential and then loosely by DFT, which in a few left the potential's cell as it was.", "Our list of phases has no other structure of this formula, so none was compared.", "The gap in r²SCAN is typically 20 to 30% too narrow, by our tests."], "structure": {"cell": {"a": 11.982}, "sites": [["Ca", "24c", 0.125, 0, 0.25], ["Ga", "16a", 0, 0, 0], ["Si", "24d", 0.375, 0, 0.25], ["O", "96h", 0.0388, 0.0477, 0.6542]], "relaxed_in": "r²SCAN", "before_relaxation": {"source": "a calculated one from the Materials Project", "space_group": "Ia-3d", "cell": {"a": 12.125}, "sites": [["Ca", "24c", 0.125, 0, 0.25], ["Ga", "16a", 0, 0, 0], ["Si", "24d", 0.375, 0, 0.25], ["O", "96h", 0.0385, 0.0477, 0.6546]]}}, "values": {"formation_energy_eV_per_atom": -2.996, "energy_above_hull_meV_per_atom": 0, "cohesive_energy_eV_per_atom": 6.0, "band_gap_eV": 5.29, "gap_is_direct": true, "least_direct_gap_eV": 5.29, "density_g_per_cm3": 4.14, "volume_Å3_per_atom": 10.75, "magnetic_order": "none", "dimensions_of_bonding": 3, "is_polar": false, "nearest_neighbours_Å": {"Si–O": 1.65, "Ga–O": 1.99, "Ca–O": 2.34}, "neighbours": {"Ca": "8 O (4 at 2.34 and 4 at 2.49 Å)", "Ga": "6 O at 1.99 Å [GaO₆ octahedron]", "Si": "4 O at 1.65 Å [SiO₄ tetrahedron, angles 102 to 113°]", "O": "1 Si at 1.65 Å, 1 Ga at 1.99 Å (Si–O–Ga 134°) and 2 Ca at 2.34 and 2.49 Å"}, "shortest_distances_of_other_pairs_Å": {"Ca–Si": 3.0, "Ca–Ga": 3.35, "Ga–Si": 3.35, "Ca–Ca": 3.67, "Si–Si": 3.67}, "lowest_mixture_of_other_formulas": [{"formula": "CaSiO3", "space_group": "P-1", "share_of_atoms": 0.75, "formation_energy_eV_per_atom": -3.277, "structure_is_from": "the Materials Project"}, {"formula": "Ga2O3", "space_group": "C2/m", "share_of_atoms": 0.25, "formation_energy_eV_per_atom": -2.087, "structure_is_from": "the Materials Project"}], "energy_above_that_mixture_meV_per_atom": -17}, "measured": ["Measured: volume 10.85 Å³/atom (diffraction)."], "notes_on_the_results": {"notes": ["Through its 8 O, Ca shares edges with 4 Ca, 4 Ga and 2 Si, and corners with 4 Si. Through its 6 O, Ga shares edges with 6 Ca, and corners with 6 Si. Through its 4 O, Si shares edges with 2 Ca, and corners with 4 Ca and 4 Ga.", "The formation energy is relative to fcc Ca, α-Ga, diamond Si and O₂ molecules.", "The relaxed crystal is itself among the listed phases, one from the Materials Project, and the Materials Project or the COD lists a sample in its space group.", "No moments survive from a start with parallel spins.", "The band gap is direct, at Γ."]}, "run_times": {"relaxation_and_ground_state": ["The learned potential PET-MAD, first guess at the structure, which DFT may not use (80 atoms): 14 s on 4 vCPUs (AMD EPYC).", "r²SCAN single point, 2 runs (80 atoms): 36 s (3×3×3 k-mesh, spin-polarised) and 53 s (4×4×4 k-mesh) on 4 vCPUs (AMD EPYC).", "r²SCAN relaxation (80 atoms, 3×3×3 k-mesh, 4 steps): 12 s on 16 vCPUs (AMD EPYC).", "r²SCAN single point with band energies, 2 runs (80 atoms, 3×3×3 k-mesh): 12 s (bands at 2 k-points) and 20 s (bands at 8 k-points) on 16 vCPUs (AMD EPYC).", "Together these used 19 vCPU-minutes."]}}